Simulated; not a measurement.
{"material": "amorphous Si₅₄Sr₂₉Ta₁₇ oxynitride with 35% N", "family": "silicate, aluminate and oxynitride glasses", "design": {"Al": 0, "Mg": 0, "Sr": 29, "La": 0, "Y": 0, "Sc": 0, "Ta": 17, "Ti": 0, "nitrogen": 35}, "nominal_atomic_percent": {"Si": 21.36, "Sr": 11.47, "Ta": 6.73, "O": 39.28, "N": 21.15}, "method": "A learned potential (a NEP fitted to r²SCAN) cooled 16 melts of about 402 atoms from 3828 K at 7 K/ps in LAMMPS. Anions were kept from pairing in the melts, and any percentage of N in the name is of the anions. The densities and neighbours are the potential's, at 300 K, over the 16 that stayed amorphous. The mean coordination counts the anions around a cation, which lie within 2.1 Å of Si, 3.3 Å of Sr and 2.6 Å of Ta, or 0.1 Å more for nitrogen. The neighbours are counted in the same way. The rest are means over small cells, which the potential quenched faster. r²SCAN in the DFT code relaxed the atoms without spin, in a cell whose volume the potential had set, and HSE06 was run on the result. A gap lies between a cell's highest filled and lowest empty levels at Γ, so tail and defect states count. The formation energy is from the elements' crystals and O₂ and N₂ molecules, with no correction. The quench is many orders of magnitude faster than any real melt's, and the glass has no hydrogen or pores, so a deposited film may be denser or lighter. This composition may crystallise, unmix or lose nitrogen when it is really melted.", "check_against_measurements": {"summary": "This method's density was compared with 56 measurements on bulk silicate, aluminate and oxynitride glasses, of which 23 were new after the potential's last refit. It was 4% low on average and 11% low at worst, in the only glass with Ta, and a change between two glasses was off by 3.7% (root mean square). Only one glass had Ti, and every one with nitrogen also had Mg, Sr, Sc, Y or La. The number density is the same quantity over the known mean mass, so it has the same errors. No deposited film was compared, and nor was any gap, formation energy or coordination number.", "properties": {"density": {"bar": "met", "least_change_taken_as_resolved": "8%"}, "number density": {"bar": "met", "least_change_taken_as_resolved": "8%"}}}, "density_g_per_cm3": {"mean": 4.286, "standard_error": 0.014}, "atoms_per_nm3": {"mean": 68.898, "standard_error": 0.225}, "mean_coordination": {"mean": 5.057, "standard_error": 0.014}, "formation_energy_ev_per_atom": {"mean": -2.339, "standard_error": 0.008}, "r2scan_gap_ev": {"mean": 2.837, "standard_error": 0.094}, "hse06_gap_ev": {"mean": 3.732, "standard_error": 0.093}, "each_glass_density_g_per_cm3": [4.231, 4.348, 4.289, 4.226, 4.449, 4.264, 4.228, 4.273, 4.296, 4.298, 4.298, 4.227, 4.259, 4.266, 4.317, 4.298], "neighbours": {"Si": {"O": {"number": 2.29, "distance_angstrom": 1.654}, "N": {"number": 1.712, "distance_angstrom": 1.72}}, "Sr": {"O": {"number": 4.969, "distance_angstrom": 2.682}, "N": {"number": 1.993, "distance_angstrom": 2.845}}, "Ta": {"O": {"number": 2.694, "distance_angstrom": 2.013}, "N": {"number": 2.468, "distance_angstrom": 2.022}}}, "small_cells": {"asked": 6, "relaxed": 6, "with_hse06": 6, "whose_relaxation_ended_early": 0, "with_crystalline_order": 0}, "run_times": ["a learned potential's quench at 7 K/ps in LAMMPS, 4 melts to a run, 4 runs (402 atoms): 3,438 to 4,545 s each on 4 vCPUs (AMD EPYC).", "a learned potential's quench of 6 small cells in LAMMPS (81 atoms): 288 s on 4 vCPUs (AMD EPYC).", "r²SCAN relaxation, 6 runs (77 to 84 atoms): 45 to 149 s each on 16 vCPUs (AMD EPYC).", "r²SCAN single point, 6 runs (77 to 84 atoms): 8 to 12 s each on 16 vCPUs (AMD EPYC, Intel Xeon).", "HSE06 single point, 6 runs (77 to 84 atoms): 14 to 27 s each on 16 vCPUs (AMD EPYC, Intel Xeon)."]}